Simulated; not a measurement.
{"formula": "Na4PdPtH4", "space_group": "P4/mmm", "property": "optical response and colour of a metal", "method": {"name": "r²SCAN", "program": "dft", "known_error": "In our tests on 21 metals, its reflectance near 633 nm missed the measured one by 4 percentage points in the median, but by 19 to 28 in copper, TiN and AuAl₂, and in an earlier test by 38 in VN."}, "notes": ["The spectrum is that of independent particles, without local fields or spin–orbit coupling. The free electrons' damping isn't calculated, but taken as 0.1 eV. The transitions between bands are smeared by 0.1 eV, and their lifetimes, which would smooth peaks and dips, are left out.", "A reflectance is a flat surface's at normal incidence, and the colour is that of its mirror reflection in daylight. They and ε are means over polarisations. The film is free-standing and has that mean ε, and the sunlight is AM1.5G. The sphere is far smaller than the wavelength, and a value for a range is a mean over photon energy."], "caution": "Some of these results are doubtful; see the notes after them.", "structure": {"cell": {"a": 3.57, "c": 11.109}, "sites": [["Na", "2g", 0, 0, 0.3654], ["Na", "2h", 0.5, 0.5, 0.1406], ["Pd", "1a", 0, 0, 0], ["Pt", "1d", 0.5, 0.5, 0.5], ["H", "2g", 0, 0, 0.1516], ["H", "2h", 0.5, 0.5, 0.3506]], "relaxed_in": "r²SCAN", "starting_structure": "a calculated one from the Materials Project"}, "values": {"unscreened_plasma_energy_of_free_electrons_eV": null, "polarisation_of_plasmon_and_onset": "none, as they are those of the mean ε", "lowest_plasmon_eV": null, "interband_onset_eV": null, "reflectance_percent": {"450 nm": 41, "550 nm": 45, "633 nm": 48, "650 nm": 47}, "permittivity_at_633_nm": {"ε1": -5.0, "ε2": 8.9}, "interband_ε2": {"0.5 eV": 7.1, "0.75 eV": 15, "1 eV": 15, "1.25 eV": 12, "1.5 eV": 10, "2 eV": 7.6, "3 eV": 2.3, "5 eV": 1.9}, "plasmonic_quality_−ε1/ε2_at_633_nm": 0.56, "colour_CIELAB": {"L*": 73, "a*": 0, "b*": 6, "C*": 6}, "sunlight_absorbed_by_an_opaque_piece_percent": 60, "daylight_through_a_10_nm_film_percent": 61, "width_of_hyperbolic_range_eV": 0.14, "absorption_of_a_small_sphere_in_water_um2_per_um3": {"400 to 700 nm": 34, "700 to 1350 nm": 5.0}, "mean_interband_ε2_from_800_to_2500_nm": 13}, "ground_state": {"method": "r²SCAN", "program": "dft", "energy_above_hull_meV_per_atom": 1, "magnetic_order": "none"}, "notes_on_the_results": {"notes": ["In this method it is a semimetal, whose few free carriers depend on how the Fermi level is smeared. Their plasma energy comes out about 1.5 eV (1.8 across c and 0.5 along c), which is too rough to count as a value, and the plasmon gets none either.", "Up to 8 eV, the mean ε₂ of the transitions between bands has local peaks of 16 at 0.9 eV, 15 at 1.8 eV, 2.4 at 4.3 eV and 3.4 at 5.4 eV. It is already over 1 at 0.3 eV, the lowest energy that is looked at, so no onset is given.", "At 633 nm, by axis, ε is −9.8 + 13i across c and 4.7 + 0.34i along c. Depending on the polarisation, it reflects 66% across c and 14% along c, a contrast of 52 points.", "Between 0.5 and 5 eV, a small sphere of it in water absorbs with its most prominent peak at 3.32 eV, where its cross-section for each volume is 64 μm² per μm³ and ε is −1.7 + 2.4i for the polarisation that absorbs most. The sphere's plasmon needs ε₁ near −3.5 and a small ε₂.", "From 2.57 eV to 2.71 eV the crystal is hyperbolic: ε₁ is negative for one polarisation and positive for another, and in both larger in size than ε₂. The loss matters least at 2.64 eV, where ε is −3.8 + 3.7i across c and 5.7 + 0.15i along c. Its lower end is set by the negative ε₁, and just beyond it ε is −4.2 + 4.2i across c. Its upper end is set by the negative ε₁, and just beyond it ε is −3.2 + 3.2i across c."]}, "run_times": {"this_property": ["r²SCAN single point with independent-particle optics (10 atoms, 432 k-points, 94 bands, k·p interpolation between the k-points): 1.7 min on 4 vCPUs (Intel Xeon)."]}}